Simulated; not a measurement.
{"formula": "La3Ga2", "space_group": "P4/mbm", "property": "optical response and colour of a metal", "method": {"name": "r²SCAN", "program": "dft", "known_error": "In our tests on 21 metals, its reflectance near 633 nm missed the measured one by 4 percentage points in the median, but by 19 to 28 in copper, TiN and AuAl₂, and in an earlier test by 38 in VN."}, "notes": ["The spectrum is that of independent particles, without local fields or spin–orbit coupling. The free electrons' damping isn't calculated, but taken as 0.1 eV. The transitions between bands are smeared by 0.1 eV, and their lifetimes, which would smooth peaks and dips, are left out.", "A reflectance is a flat surface's at normal incidence, and the colour is that of its mirror reflection in daylight. They and ε are means over polarisations. The film is free-standing and has that mean ε, and the sunlight is AM1.5G. The sphere is far smaller than the wavelength, and a value for a range is a mean over photon energy.", "r²SCAN misplaces the f levels of La, so the transitions from or to them are unreliable.", "The lowest plasmon is taken as the first energy at which ε₁ rises through zero with an ε₂ under 2, or under 5 if that zero is sharp. The strongest peak of energy loss can lie far higher. Over 8 eV ε₁ often grazes zero, so the plasmon can be many eV wide, and another zero could have counted. Its energy hasn't been tested against measurement."], "caution": "The crystal's structure or ground state is in some doubt; see the notes after the results.", "values": {"unscreened_plasma_energy_of_free_electrons_eV": 3.0, "least_unscreened_plasma_energy_over_polarisations_eV": 2.3, "polarisation_of_plasmon_and_onset": "across c", "lowest_plasmon_eV": 11.6, "interband_onset_eV": null, "reflectance_percent": {"450 nm": 55, "550 nm": 56, "633 nm": 56, "650 nm": 57}, "permittivity_at_633_nm": {"ε1": -4.7, "ε2": 15}, "interband_ε2": {"0.5 eV": 61, "0.75 eV": 57, "1 eV": 47, "1.25 eV": 31, "1.5 eV": 25, "2 eV": 15, "3 eV": 7.4, "5 eV": 7.9}, "plasmonic_quality_−ε1/ε2_at_633_nm": 0.31, "colour_CIELAB": {"L*": 79, "a*": 0, "b*": 1, "C*": 1}, "sunlight_absorbed_by_an_opaque_piece_percent": 39, "daylight_through_a_10_nm_film_percent": 30, "width_of_hyperbolic_range_eV": 0.0, "absorption_of_a_small_sphere_in_water_um2_per_um3": {"400 to 700 nm": 22, "700 to 1350 nm": 5.2}, "mean_interband_ε2_from_800_to_2500_nm": 44}, "structure": {"cell": {"a": 7.966, "c": 4.71}, "sites": [["La", "2a", 0, 0, 0], ["La", "4h", 0.1729, 0.6729, 0.5], ["Ga", "4g", 0.3856, 0.8856, 0]], "relaxed_in": "r²SCAN", "starting_structure": "a calculated one from the Alexandria database"}, "ground_state": {"method": "r²SCAN", "program": "dft", "energy_above_hull_meV_per_atom": 25, "magnetic_order": "none"}, "notes_on_the_results": {"notes": ["The free electrons' plasma energy is 3.00 eV (3.3 across c and 2.3 along c). The plasmon is given for light polarised across c, where the crystal conducts best. That polarisation's ε₁ first rises through zero at 4.45 eV, but with an ε₂ of 5.2 that is too damped to count as a plasmon. The lowest zero that is sharp, or has little loss, is the plasmon at 11.60 eV.", "Up to 8 eV, the mean ε₂ of the transitions between bands has a local peak of 8.9 at 5.4 eV. For light polarised across c, the ε₂ of the transitions between bands is already over 1 at 0.3 eV, the lowest energy that is looked at, so no onset is given. A clear window, in which it stays under 1 just above the plasmon, is looked for only where the plasmon lies under 5 eV.", "At 633 nm, by axis, ε is −7.3 + 16i across c and 0.56 + 14i along c. Depending on the polarisation, it reflects 61% across c and 47% along c, a contrast of 13 points by the unrounded values.", "Between 0.5 and 5 eV, a small sphere of it in water absorbs with its most prominent peak at 4.24 eV, where its cross-section for each volume is 60 μm² per μm³ and ε is −0.97 + 5.2i for the polarisation that absorbs most. The sphere's plasmon needs ε₁ near −3.5 and a small ε₂.", "From 3.13 eV to 4.31 eV, ε₁ is negative for one polarisation and positive for another, and that is the widest of several such stretches. But to count as hyperbolic it has to be larger in size than ε₂ in both, and no such range is 0.05 eV wide. Within that stretch it comes nearest at 3.69 eV, where ε is −2.0 + 6.1i across c and 2.4 + 7.4i along c.", "The remaining notes are on the crystal's structure and ground state.", "Another structure of this formula, one built by analogy with a form of Eu₃Ga₂, in space group C2/c, lies 24 meV per atom below the crystal."]}, "run_times": {"this_property": ["r²SCAN single point with independent-particle optics (10 atoms, 192 k-points, 96-point k-mesh for the optics, 213 bands, k·p interpolation between the k-points): 2.8 min on 4 vCPUs (Intel Xeon)."]}}